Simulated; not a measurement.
{"formula": "Cu2CdSiS4", "space_group": "Pmn2_1", "property": "the gap and the moments in a hybrid functional", "method": {"name": "a hybrid functional, starting from the crystal as relaxed in r²SCAN", "program": "dft", "settings": {"hybrid": "PBE0"}, "run_in": "PBE0", "as_run": ["The DFT code calculated the crystal as relaxed in r²SCAN, with no atom moved, in PBE0, which has 25% exact exchange at every range, with the rest of exchange and correlation from PBE."], "in_general": "Bands and any moments are made self-consistent in the hybrid from the ground state's magnetic order, with atoms held and without spin–orbit coupling. The less a crystal screens, the more exact exchange it needs. In our tests against 125 nonmagnetic solids' measured gaps, HSE06 was mostly nearer where PBE0 gave under 5 eV, which averaged 0.5 too wide. PBE0 was nearer above. Beyond 6.5 eV both fell short. The DFT code gives the levels and the moments, and our own scripts find the band edges among them."}, "notes": ["The DFT code calculated the crystal as relaxed in r²SCAN, with no atom moved, in PBE0, which has 25% exact exchange at every range, with the rest of exchange and correlation from PBE."], "structure": {"cell": {"a": 7.611, "b": 6.44, "c": 6.239}, "sites": [["Cu", "4b", 0.2484, 0.1752, 0], ["Cd", "2a", 0, 0.3468, 0.4969], ["Si", "2a", 0, 0.6809, 0.9934], ["S", "2a", 0, 0.359, 0.9042], ["S", "2a", 0, 0.7086, 0.3361], ["S", "4b", 0.2238, 0.8405, 0.8653]], "relaxed_in": "r²SCAN", "starting_structure": "a calculated one from the Materials Project"}, "values": {"band_gap_by_PBE0_in_eV": 3.02}, "notes_on_the_results": {"notes": ["Band gap (PBE0): 3.02 eV, direct, at Γ. r²SCAN's own gap is 1.44 eV, and direct."]}, "run_times": {"this_calculation": ["PBE0 single point with band energies (16 atoms, 54 k-points, bands at 4 k-points): 70 s on 16 vCPUs (Intel Xeon)."]}}